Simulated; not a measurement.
{"formula": "PdMo(NH3)4O4", "space_group": "I4_1/amd", "property": "orbital make-up of the electronic states", "method": {"name": "r²SCAN+rVV10, with Löwdin's projections of the states", "program": "our DFT code", "known_error": "In our tests on 61 crystals, our DFT code and VASP agreed within 0.05 eV on a centre and 1 point on a share nine times in ten, but another choice of orbitals often changes a share by 10 to 60% of itself, and typically moves a centre by 0.1 eV, or by 0.3 for an early metal's d and 0.7 for a metal's p."}, "notes": ["Our DFT code projects the states on free atoms' orbitals, made orthogonal by Löwdin's method, and our own script averages over energy, so counts and shares are approximate.", "A shell's centre is the mean energy of the middle 80% of its filled states, over all its element's atoms, and its marks are the means around their 10% and 90% points. Its count includes its share of the bonds, so a formally empty shell has one too.", "What a shell has below the lowest energy that is counted, as in the 2s bands of N, O and F, is left out, so its count can be short.", "Energies are from the valence-band top, and states are counted down to −12 eV. A shell may have gaps between its marks, so its centre is a mean and needn't be a level. Weight in a distant band can pull a mark far out, and the centre too.", "The shares of the highest filled and the lowest empty state are means over any states that are degenerate with them. Those within 0.3 eV can differ, since a flatter band nearby can outweigh that state.", "The rest of the states lies in shells that aren't named, such as most elements' outer s, or in no orbital, as between the atoms. Most metals' empty p shells aren't projected on, so their neighbours' counts and shares take in part of that weight.", "The remaining notes are on the crystal's structure and ground state.", "In a crystal of molecules, the gap in r²SCAN+rVV10 was typically 35 to 45% narrower than by G₀W₀ in our tests."], "structure": {"origin_choice": 2, "cell": {"a": 7.394, "c": 15.436}, "sites": [["Pd", "4a", 0, 0.75, 0.125], ["Mo", "4b", 0, 0.25, 0.375], ["O", "16h", 0, 0.0538, 0.3094], ["N", "16h", 0, 0.0264, 0.1254], ["H", "16h", 0, 0.0614, 0.19], ["H", "32i", 0.1113, 0.0835, 0.0968]], "relaxed_in": "r²SCAN+rVV10", "starting_structure": "a measured one from the Crystallography Open Database"}, "values": {"filled_shells": {"Pd 4d": {"electrons_per_atom": 8.7, "centre_eV": -1.01, "lower_mark_eV": -5.1, "upper_mark_eV": 0.0}, "Mo 4d": {"electrons_per_atom": 3.5, "centre_eV": -3.97, "lower_mark_eV": -4.8, "upper_mark_eV": -3.6}, "O 2p": {"electrons_per_atom": 4.8, "centre_eV": -2.36, "lower_mark_eV": -4.4, "upper_mark_eV": -1.3}, "N 2p": {"electrons_per_atom": 4.3, "centre_eV": -5.59, "lower_mark_eV": -7.3, "upper_mark_eV": -2.3}, "H 1s": {"electrons_per_atom": 0.4, "centre_eV": -6.78, "lower_mark_eV": -7.4, "upper_mark_eV": -4.5}}, "shares_within_0.3_eV_of_the_valence_band_top_percent": {"Pd 4d": 77, "N 2p": 8, "O 2p": 2, "the rest": 13}, "shares_within_0.3_eV_of_the_conduction_band_bottom_percent": {"Pd 4d": 47, "N 2p": 34, "H 1s": 1, "O 2p": 1, "Mo 4d": 1, "the rest": 15}, "shares_of_the_highest_filled_state_percent": {"Pd 4d": 78, "N 2p": 8, "O 2p": 2, "the rest": 13}, "shares_of_the_lowest_empty_state_percent": {"Pd 4d": 49, "N 2p": 31, "H 1s": 2, "O 2p": 1, "the rest": 17}}, "ground_state": {"method": "r²SCAN+rVV10", "program": "our DFT code", "energy_above_hull_meV_per_atom": 0, "magnetic_order": "none"}, "run_times": {"this_property": ["Our DFT code, r²SCAN+rVV10 single point with density of states (44 atoms, 4×4×4 k-mesh, 9×9×9 k-mesh for the density of states): 40 s on 16 vCPUs (Intel Xeon)."]}}